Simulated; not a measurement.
{"formula": "SrSn(PO4)2", "space_group": "P-3", "property": "Bader charges", "method": {"name": "r²SCAN, with Bader's analysis of the density", "program": "our DFT code", "known_error": "In our tests on over 100 crystals, our DFT code's and VASP's mean charges of an element differed by 0.01 e in the median, and by about 0.3 e at most, in perchlorates, where our DFT code's match a calculation with all the electrons."}, "notes": ["Sites are numbered by element in the order of the structure's list, and are given only where an element's atoms differ by 0.05 e or more.", "A Bader charge is not an oxidation state: in a salt it's usually smaller, and in an alloy it also counts how the atoms share the space.", "Our own script averages the atoms' charges, and gives any maximum of the density on a bond between two like atoms of a non-metal or metalloid to those atoms.", "The values leave out spin–orbit coupling.", "The remaining notes are on the crystal's structure and ground state.", "The gap in r²SCAN is typically 20 to 30% too narrow, by our tests."], "caution": "The crystal's structure or ground state is in some doubt; see the notes after the results.", "values": {"mean_charges_e": {"Sr": 1.73, "Sn": 2.74, "P": 3.88, "O": -1.53}, "charges_of_unlike_sites_e": {"O1": -1.57, "O2": -1.52}, "mean_basin_volumes_Å3": {"Sr": 17.7, "Sn": 9.4, "P": 2.8, "O": 15.1}}, "structure": {"cell": {"a": 4.87, "c": 7.466}, "sites": [["Sr", "1a", 0, 0, 0], ["Sn", "1b", 0, 0, 0.5], ["P", "2d", "1/3", "2/3", 0.2594], ["O", "2d", "1/3", "2/3", 0.0576], ["O", "6g", 0.0574, 0.3475, 0.3277]], "relaxed_in": "r²SCAN", "starting_structure": "a calculated one from the Alexandria database"}, "ground_state": {"method": "r²SCAN", "program": "our DFT code", "energy_above_hull_meV_per_atom": 27, "magnetic_order": "none"}, "notes_on_the_results": {"notes": ["The remaining notes are on the crystal's structure and ground state.", "The crystal lies 27 meV per atom above another structure of this formula, a measured one (COD 7001617) in space group C2/c."]}, "run_times": {"this_property": ["Our DFT code, r²SCAN single point with Bader charges (12 atoms, 288 k-points): 19 s on 4 vCPUs (AMD EPYC)."]}}